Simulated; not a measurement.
{"subject": "Segregation of Ru in place of Cu to the (211) twin boundary of CuAl2 (θ phase)", "series": ["Guests in place of Cu at the (211) twin boundary of CuAl2 (θ phase), in which the guest changes", "Ru in place of Cu at the grain boundaries of CuAl2 (θ phase), in which the boundary changes"], "method": "Plane-wave PAW r²SCAN, at a cutoff of 450 eV, with no spin–orbit coupling, zero-point energy or entropy. The periodic cell has 144 sites and one guest for every 0.74 nm² of the boundary, 8.4 Å from its images. Its size is fixed, and its second boundary, whose atoms are held, is 14.1 Å away. The learned potential PET-MAD proposed forms at the boundary from 43 starts. r²SCAN relaxed 6 of those forms, mostly the likeliest to be lowest. The perfect crystal, in a cell of 96 sites, was searched likewise. Throughout, the perfect crystal included, the guest replaces one Cu atom. It may prefer another sort of site, which isn't compared here. A guest beside a vacancy wasn't tried, and a large one may lie lower there. Relaxations ran to 0.015 eV/Å, looser than the program's default, on 5 k-points with a Gaussian smearing of 0.25 eV. Each energy is a single point on 27 k-points, at a smearing of 0.15 eV, with a search for lower electronic states, extrapolated to no smearing. In those the program solves a few k-points and interpolates to the rest, which isn't its default, and the search's trials take a coarser mesh. The other cells' meshes are about as dense. The other methods are such single points on r²SCAN's lowest structures, scaled to their own volume of CuAl2: PBEsol (360 eV, lengths × 1.0011) and RPBE (360 eV, lengths × 1.0199). Neighbours are an element's atoms up to 1.25 times as far as its nearest. A Bader charge is left out where the program warned that the basins are ill-defined. A segregation energy is a form's energy less that of the guest's lowest form in the perfect crystal, so a negative one means that the boundary binds it. Whether the guest would dissolve or precipitate isn't tested.", "known_errors": "In our tests on 6 cases in conducting compounds, twice the area moved the lowest segregation energy by 0.03 eV on average (3% of the mean size, and at most 0.05 eV), and the change in the work of separation by 0.02 eV on average (2% of the mean size, and at most 0.03 eV). Harder searches on other potentials found a form over 0.05 eV lower, in the bulk or at the boundary, in 1 of 20 random cases, and on the faces in 1 of 20. The wider cells were of NiAl, RuAl and TiN, the searches were in those, ZrN and TaN, and neither had a silicide or an antisite.", "lab_check": "Too few measurements could be compared to pass or fail our segregation energies in conducting compounds. Against the only one, a loosely measured free energy in NiAl, r²SCAN bound the guest too strongly, by 438% of the measured size.", "clean_boundary": {"method": "r²SCAN", "crystal": "θ phase", "disorientation_deg": 68.16, "energy_J_m2": 0.283, "excess_volume_A": -0.0, "work_of_separation_J_m2": 2.2, "roomiest_hole_radius_A": 2.11, "roomiest_hole_radius_in_the_bulk_A": 1.85, "repeat_in_coincidence_cells": 1, "found_by": "A search of 873 trials on interatomic potentials, ranked by the learned PET-MAD, varied the grains' slide, the boundary's number of atoms and its repeat, at the crystal's composition. r²SCAN relaxed the lowest candidates, and this is the lowest of those that ended soundly, or the simplest that ties with it."}, "in_the_perfect_crystal": [{"form": "in place of Cu", "r²SCAN": {"site_without_the_guest": {"neighbours": "2 Cu at a mean 2.40 Å and 8 Al at a mean 2.56 Å", "Voronoi_volume_A3": 12.1}, "guest_to_neighbours_A": {"Cu": [2.49, 2.49], "Al": [2.53, 2.53, 2.54, 2.54, 2.54, 2.54, 2.54, 2.54]}, "guest_Voronoi_volume_A3": 12.1, "largest_move_of_the_host_A": 0.09, "guest_Bader_charge_e": -4.13}}], "at_the_boundary": [{"form": "in place of Cu, 3.1 Å from the plane", "such_places_per_nm2": 2.71, "r²SCAN": {"site_without_the_guest": {"neighbours": "2 Cu at a mean 2.44 Å and 8 Al at a mean 2.53 Å", "Voronoi_volume_A3": 11.9}, "guest_to_neighbours_A": {"Al": [2.44, 2.46, 2.51, 2.52, 2.53, 2.54, 2.54, 2.55], "Cu": [2.52, 2.57]}, "guest_Voronoi_volume_A3": 11.9, "largest_move_of_the_host_A": 0.14, "segregation_energy_eV": -0.36}}, {"form": "in place of Cu, 1.8 Å from the plane (the roomiest site)", "such_places_per_nm2": 2.71, "r²SCAN": {"site_without_the_guest": {"neighbours": "2 Cu at a mean 2.42 Å and 8 Al at a mean 2.58 Å", "Voronoi_volume_A3": 12.7}, "guest_to_neighbours_A": {"Al": [2.46, 2.49, 2.56, 2.56, 2.6, 2.62, 2.64, 2.67, 3.03], "Cu": [2.49, 2.62]}, "guest_Voronoi_volume_A3": 12.8, "largest_move_of_the_host_A": 0.37, "segregation_energy_eV": -0.35}}, {"form": "in place of Cu, 2.8 Å from the plane", "such_places_per_nm2": 2.71, "r²SCAN": {"site_without_the_guest": {"neighbours": "2 Cu at a mean 2.40 Å and 8 Al at a mean 2.55 Å", "Voronoi_volume_A3": 12.0}, "guest_to_neighbours_A": {"Al": [2.44, 2.46, 2.53, 2.54, 2.54, 2.55, 2.56, 2.56], "Cu": [2.5, 2.54]}, "guest_Voronoi_volume_A3": 12.0, "largest_move_of_the_host_A": 0.15, "segregation_energy_eV": -0.32}}, {"form": "in place of Cu, 0.5 Å from the plane", "such_places_per_nm2": 2.71, "r²SCAN": {"site_without_the_guest": {"neighbours": "2 Cu at a mean 2.49 Å and 8 Al at a mean 2.55 Å", "Voronoi_volume_A3": 12.4}, "guest_to_neighbours_A": {"Al": [2.48, 2.49, 2.51, 2.51, 2.55, 2.55, 2.56, 2.61], "Cu": [2.51, 2.62]}, "guest_Voronoi_volume_A3": 12.3, "largest_move_of_the_host_A": 0.15, "segregation_energy_eV": -0.23}}, {"form": "in place of Cu, 0.7 Å from the plane", "such_places_per_nm2": 2.71, "r²SCAN": {"site_without_the_guest": {"neighbours": "3 Cu at a mean 2.42 Å and 8 Al at a mean 2.67 Å", "Voronoi_volume_A3": 12.7}, "guest_to_neighbours_A": {"Al": [2.5, 2.51, 2.55, 2.57, 2.58, 2.63, 2.67, 3.04], "Cu": [2.52, 2.54, 2.56]}, "guest_Voronoi_volume_A3": 12.7, "largest_move_of_the_host_A": 0.14, "segregation_energy_eV": 0.17}}, {"form": "in place of Cu, 1.7 Å from the plane (the tightest site)", "such_places_per_nm2": 2.71, "r²SCAN": {"site_without_the_guest": {"neighbours": "3 Cu at a mean 2.48 Å and 7 Al at a mean 2.52 Å", "Voronoi_volume_A3": 11.9}, "guest_to_neighbours_A": {"Al": [2.45, 2.48, 2.49, 2.5, 2.51, 2.52, 2.55], "Cu": [2.52, 2.58, 2.66]}, "guest_Voronoi_volume_A3": 12.1, "largest_move_of_the_host_A": 0.16, "guest_Bader_charge_e": -3.74, "segregation_energy_eV": 0.18}}], "lowest_form": {"segregation_energy_eV": {"r²SCAN": -0.36, "PBEsol": -0.33, "RPBE": -0.33}, "agreement": "The methods agree on the sign. In r²SCAN, PBEsol and RPBE the boundary binds the guest. They span 0.03 eV, or 8% of the largest."}, "cohesion": {"method": "The cell is parted at the weakest cut that was found for the clean boundary (others may be as weak) by 13 Å of vacuum, with a dipole correction, and relaxed. The change in the work of separation is the guest's energy on the faces less that in its lowest form at the boundary (Rice and Wang's measure), so a positive one strengthens it and a negative one embrittles it. This is ideal brittle parting, with no plasticity, and it matters only as far as the guest gathers there. r²SCAN relaxed 2 of the potential's forms on the faces.", "lab_check": "Too few measurements could be compared to pass or fail our changes to cohesion in conducting compounds. r²SCAN had the right sign for 0 of 2 guests that mechanical tests find to strengthen NiAl's boundaries, or for 2 of 2 with the guest left where the cut finds it. No other compound was checked.", "with_the_guest_in_its_lowest_form_on_or_just_under_either_face": {"form": "in place of Cu, 2.1 Å beneath the outermost plane of a face that ends in Al and Cu", "r²SCAN": {"site_without_the_guest": {"neighbours": "2 Cu at a mean 2.42 Å and 8 Al at a mean 2.54 Å", "Voronoi_volume_A3": 12.0}, "guest_to_neighbours_A": {"Al": [2.44, 2.45, 2.49, 2.53, 2.54, 2.56, 2.57, 2.58], "Cu": [2.53, 2.56]}, "guest_Voronoi_volume_A3": 12.1, "largest_move_of_the_host_A": 0.16, "change_in_work_function_eV": 0.0, "segregation_energy_eV": -0.33}, "change_in_work_of_separation_eV_per_guest": {"r²SCAN": 0.02, "PBEsol": 0.03, "RPBE": 0.04}, "at_this_coverage": {"r²SCAN": {"J_m2": 0.0, "percent_of_the_clean_work": 0.2}}, "agreement": "In r²SCAN, PBEsol and RPBE the value is within 0.05 eV of zero."}, "with_the_guest_left_where_that_cut_finds_it": "the same form"}, "structure": {"about": "The lowest form at the boundary, relaxed in r²SCAN, in Å, from the guest outwards. The boundary is normal to z.", "cell": [[6.84, -4.802, 0.0], [1.689, 9.603, 0.0], [0.0, 0.0, 28.107]], "atoms": "Ru 0.00 0.00 0.00; Al -1.49 -0.87 -1.73; Al 0.85 1.09 -2.03; Al -2.29 0.38 0.95; Cu 1.58 -1.51 1.25; Al 1.49 -1.53 -1.34; Al -0.82 -2.29 0.68; Al 2.31 0.86 0.62; Al -0.01 2.46 0.64; Al 0.04 0.09 2.55; Cu -1.52 1.60 -1.32; Al 3.78 0.70 -1.58; Cu -2.33 -3.25 -1.24; Cu 2.26 -0.35 -3.54; Al -3.86 -1.74 0.22; Al -2.33 -2.05 2.90; Al 2.37 3.25 -1.36; Al 0.00 -3.74 -2.05; Al -1.44 2.76 2.91; Cu -2.32 0.43 3.55; Al -2.97 3.05 0.20; Al 1.50 2.23 3.32; Cu 2.35 3.36 1.20; Al 1.50 -3.95 0.67; Al 0.70 -2.61 3.35; Al 3.04 -0.45 3.05; Al -0.68 3.94 -1.76; Al -0.08 -0.31 -4.43; Al -0.82 2.35 -3.82; Cu -3.81 -1.73 -2.34; Al -1.67 -2.46 -3.79; Cu 3.08 -2.92 2.37; Cu -0.81 -1.03 4.68; Cu -0.86 -4.79 0.00; Cu 3.84 1.88 2.36; Cu -3.03 3.04 -2.36; Al -3.01 0.29 -4.07; Al 1.53 -2.72 -4.04; Al 2.35 2.08 -4.05; Al 2.88 -4.09 -1.57; Al -0.83 -4.69 2.55; Al 1.53 -0.16 5.25; Al -1.48 5.20 0.96; Al -0.79 1.44 5.31; Cu 0.03 3.79 4.71; Cu -1.57 1.27 -5.87; Al 0.76 4.50 -4.43; Cu -3.08 2.82 -4.82; Cu 1.41 -5.16 -3.52; Cu 0.70 -2.50 5.87; Al 2.19 -5.25 3.02; Al 3.05 -2.82 4.94; Cu -1.47 5.24 3.52; Cu 1.54 2.32 5.86; Al -1.66 -3.34 5.32; Cu -3.94 -1.98 -4.79; Al -3.16 -0.68 5.67; Al 2.28 -0.45 -6.10; Al 3.88 2.00 4.91; Al 0.82 2.15 -6.34; Al -0.01 -2.66 -6.33; Al -2.18 5.07 -4.13; Cu -0.06 -0.18 -7.00; Al -2.40 -1.05 -6.55; Cu -2.41 -3.52 -5.86; Al 0.69 -4.95 5.25; Al -0.80 -0.96 7.22; Al -2.32 4.13 5.66; Al -1.55 3.75 -6.57; Cu 3.02 0.88 7.07; Al 3.77 1.67 -6.84; Al -2.32 1.76 7.51; Al 2.92 -3.15 -6.85; Al 0.70 1.15 7.99; Al 2.15 -1.45 7.72; Al 1.43 -5.25 -6.08; Al 0.05 3.84 7.23; Cu 2.18 -3.93 7.08; Cu 0.78 4.62 -7.00; Cu 1.42 -1.62 -8.21; Al -1.56 1.36 -8.42; Al -3.16 -3.05 7.51; Al -0.15 -3.66 8.00; Cu -3.15 -0.57 8.21; Al 1.43 0.85 -8.81; Cu 2.26 3.18 -8.21; Al -0.92 -1.31 -9.14; Al -2.40 -3.44 -8.41; Cu -2.31 4.24 8.21; Al -3.93 -0.77 -8.75; Cu -1.63 -2.11 9.27; Al 0.59 -3.95 -8.81; Cu -0.78 2.69 9.27; Al -0.08 3.49 -9.14; Al 1.31 -6.26 7.72; Al -1.66 0.43 9.93; Al 0.61 -1.37 9.99; Al -3.08 4.03 -8.75; Al 3.06 1.02 9.65; Cu 3.78 1.71 -9.37; Cu 2.93 -3.10 -9.38; Al 2.21 -3.78 9.65; Cu 0.72 1.06 10.55; Al 1.45 3.43 9.99; Cu -2.41 0.23 -10.54; Al 1.44 -1.55 -10.75; Al -0.06 1.09 -11.04; Al -3.88 -1.63 10.29; Al -3.03 3.17 10.29; Cu -0.13 -3.75 10.55; Al -0.82 5.23 9.93; Al 2.28 3.25 -10.75; Al -0.90 -3.71 -11.04; Al -2.41 2.71 -11.17; Cu -1.57 5.04 -10.54; Cu -0.92 -1.24 -11.70; Al -3.26 -2.09 -11.18; Al 2.93 0.57 -11.49; Cu -0.91 2.42 11.72; Cu -1.75 -2.38 11.72; Al 2.08 -0.41 12.03; Cu -0.08 3.56 -11.69; Al 2.08 -4.23 -11.49; Al -0.83 -0.02 12.50; Al -3.23 1.53 12.33; Al 0.58 -2.58 12.71; Al 1.43 2.22 12.71; Cu 1.43 2.10 -12.86; Cu 0.59 -2.70 -12.86; Al 1.24 -5.21 12.03; Cu -3.27 -0.91 12.83; Al -2.42 0.25 -13.09; Al 0.01 4.78 12.50; Al 0.63 -0.23 -13.42; Cu -2.43 3.89 12.83; Al 2.94 -1.84 -13.39; Al -2.39 6.33 12.33; Al -0.92 2.40 -13.83; Al -1.58 5.06 -13.09; Al -1.76 -2.40 -13.84; Al -0.21 -5.03 -13.42; Cu 2.95 0.64 -14.04; Cu 2.11 -4.16 -14.04; Al 2.09 -6.65 -13.39"}, "run_times": ["relaxations with the learned potential PET-MAD, which propose the guest's sites, 3 runs (96 to 144 atoms): 88 to 199 s each on 16 vCPUs (AMD EPYC, Intel Xeon).", "r²SCAN relaxation, 12 runs (96 to 144 atoms): 84 to 392 s each on 8 vCPUs (AMD EPYC, AMD EPYC 9755, Intel Xeon).", "r²SCAN single point, with a search for lower electronic states, in the DFT code (96 atoms): 375 s on 8 vCPUs (AMD EPYC).", "r²SCAN single point, with a search for lower electronic states, in the DFT code, 2 runs (96 to 144 atoms): 22 to 44 s each on one H200.", "PBEsol stresses of the perfect crystal, for its lattice, in the DFT code (6 atoms): 51 s on 16 vCPUs (AMD EPYC).", "PBEsol single point, with a search for lower electronic states, in the DFT code, 2 runs (96 atoms): 158 to 167 s each on 8 vCPUs (AMD EPYC).", "RPBE stresses of the perfect crystal, for its lattice, in the DFT code (6 atoms): 49 s on 16 vCPUs (AMD EPYC).", "RPBE single point, with a search for lower electronic states, in the DFT code, 2 runs (96 atoms): 138 to 205 s each on 8 vCPUs (AMD EPYC).", "r²SCAN single point, with a search for lower electronic states, in the DFT code (144 atoms): 36 s on one H100.", "r²SCAN single point, with a search for lower electronic states, in the DFT code, 6 runs (144 atoms): 482 to 1,205 s each on 16 vCPUs (AMD EPYC, Intel Xeon).", "PBEsol single point, with a search for lower electronic states, in the DFT code, 2 runs (144 atoms): 177 to 367 s each on 16 vCPUs (AMD EPYC).", "PBEsol single point, with a search for lower electronic states, in the DFT code (144 atoms): 15 s on one H200.", "RPBE single point, with a search for lower electronic states, in the DFT code, 2 runs (144 atoms): 170 to 822 s each on 16 vCPUs (AMD EPYC, Intel Xeon).", "RPBE single point, with a search for lower electronic states, in the DFT code (144 atoms): 18 s on one H200.", "r²SCAN relaxation, 2 runs (144 atoms): 457 to 466 s each on 16 vCPUs (AMD EPYC 9755, Intel Xeon).", "r²SCAN single point, with a search for lower electronic states, in the DFT code (144 atoms): 352 s on 32 vCPUs (AMD EPYC).", "PBEsol single point, with a search for lower electronic states, in the DFT code (144 atoms): 22 s on one H100.", "RPBE single point, with a search for lower electronic states, in the DFT code (144 atoms): 27 s on one H100."]}